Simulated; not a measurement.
{"material": "amorphous Al₀.₉Ga₀.₁O₁.₀₉N₀.₂₇ on GaN", "family": "amorphous insulators on GaN and silicon carbide", "design": {"channel": "GaN", "host": "Al", "guest": "Ga", "share": 0.1, "nitrogen": 0.2}, "what": "one periodic stack of amorphous Al₀.₉Ga₀.₁O₁.₀₉N₀.₂₇ and GaN(0001), with two interfaces", "formula": "Al51Ga126H18N137O69", "method": "Quenched from the melt with the learned potential PET-MAD, and partly relaxed in r²SCAN with the channel's inner planes held. The barriers use this stack's line-up, HSE06 edges for the channel, and dielectric-dependent PBE0 edges for the vibrating glass. The channel is two mirrored halves, whose backs are capped with hydrogen and face each other across a gap.", "check_against_measurements": {"summary": "Barriers for holes were compared with 18 photoemission values from three groups, mostly of simple oxides on GaN. A change of insulator within one group's values was 0.63 eV off, against 1.03 eV for predicting no change, but among the metal oxides alone it was hardly better than predicting no change. Barriers for electrons failed the same check (1.6 eV off, no better than no change), and oxynitrides, the interface's own dipole and the other properties are unchecked.", "properties": {"barrier for holes": {"bar": "missed, with an error in a change of 0.63 eV, where 0.5 was allowed and predicting no change gives 1.03", "least_change_taken_as_resolved": "0.65 eV"}}, "failed": {"barrier for electrons": "an error in a change of 1.63 eV, against a bar of 0.50 and 1.60 for predicting no change"}}, "known_limit": "Against 12 measured cases on GaN and SiC, ten of this method's conduction edges were within about 0.8 eV, as often high as low. MgO's was about 3 eV too low, and that of an oxide of Al and Ti 1.5 eV too high. So a change in the barrier for electrons between insulators was no better than predicting none.", "caveats": ["By our own rule, a cell is partly crystallised if its cations' strongest Bragg peak is over half a perfect crystal's. Glassy ones have 0.15 to 0.4 of it, and some lie between.", "The hybrid's gaps of these glasses can miss those of real films by about 2 eV either way. Silica's is 9.9 eV against a measured 8.9 (Afanas'ev and Stesmans, 2000), and MgO's barriers on GaN are 2.3 eV for holes and 0.1 for electrons, against a measured 1.2 and 2.8 (Supardan and colleagues, 2019)."], "against_photoemission": "This very pair wasn't compared. In the check's Al₂O₃ on GaN, the insulator's conduction edge over the channel's valence edge is 0.13 eV above the median of 3 series of measurements (whose values span 0.8 eV), and the barrier for holes is within 0.1 eV of the median of 2 series of measurements (whose values span 0.8 eV). Nitrogen moves the valence edge, and this design may miss by another amount.", "quench_ps": 13.8, "partly_crystallised": false, "strongest_bragg_peak_of_the_cations": 0.129, "barriers_ev": {"electrons": 2.719, "holes": -0.122}, "r2scan_gap_at_one_k_point_ev": 0.109, "largest_force_left_ev_angstrom": 0.081, "structure_from_learned_potential": {"lattice_angstrom": [[9.567, 5.524, 0.0], [-9.567, 5.524, 0.0], [0.0, 0.0, 47.948]], "sites_fractional": [["Ga", 0.9953, 0.4969, 0.5845], ["Ga", 0.17, 0.8279, 0.5833], ["Ga", 0.9933, 0.9887, 0.5885], ["Ga", 0.1663, 0.3321, 0.5787], ["Ga", 0.3281, 0.6628, 0.5822], ["Ga", 0.3292, 0.1575, 0.5865], ["Ga", 0.5001, 0.4943, 0.5833], ["Ga", 0.651, 0.8279, 0.5862], ["Ga", 0.5001, 0.0038, 0.5829], ["Ga", 0.6636, 0.3277, 0.5835], ["Ga", 0.8286, 0.6622, 0.5872], ["Ga", 0.8333, 0.168, 0.5835], ["N", 0.1605, 0.6584, 0.5698], ["N", 0.3304, 0.9978, 0.5703], ["N", 0.1597, 0.1594, 0.574], ["N", 0.335, 0.4961, 0.5703], ["N", 0.4919, 0.8328, 0.5703], ["N", 0.4925, 0.3247, 0.5717], ["N", 0.665, 0.6669, 0.5723], ["N", 0.8284, 0.9937, 0.5747], ["N", 0.6678, 0.1657, 0.5695], ["N", 0.8301, 0.499, 0.5719], ["N", 0.9982, 0.8273, 0.5735], ["N", 0.0016, 0.3337, 0.5707], ["Ga", 0.1657, 0.6657, 0.5299], ["Ga", 0.3334, 0.9998, 0.5303], ["Ga", 0.166, 0.1637, 0.531], ["Ga", 0.3349, 0.5007, 0.5295], ["Ga", 0.4996, 0.834, 0.5301], ["Ga", 0.4987, 0.3316, 0.5308], ["Ga", 0.6674, 0.6674, 0.5312], ["Ga", 0.8327, 0.9986, 0.5319], ["Ga", 0.6665, 0.1666, 0.5298], ["Ga", 0.8331, 0.5006, 0.531], ["Ga", 0.9994, 0.832, 0.5317], ["Ga", 0.9992, 0.334, 0.5297], ["N", 0.0, 0.5, 0.5177], ["N", 0.1667, 0.8333, 0.5177], ["N", 0.0, 0.0, 0.5177], ["N", 0.1667, 0.3333, 0.5177], ["N", 0.3333, 0.6667, 0.5177], ["N", 0.3333, 0.1667, 0.5177], ["N", 0.5, 0.5, 0.5177], ["N", 0.6667, 0.8333, 0.5177], ["N", 0.5, 0.0, 0.5177], ["N", 0.6667, 0.3333, 0.5177], ["N", 0.8333, 0.6667, 0.5177], ["N", 0.8333, 0.1667, 0.5177], ["Ga", 0.0, 0.5, 0.4768], ["Ga", 0.1667, 0.8333, 0.4768], ["Ga", 0.0, 0.0, 0.4768], ["Ga", 0.1667, 0.3333, 0.4768], ["Ga", 0.3333, 0.6667, 0.4768], ["Ga", 0.3333, 0.1667, 0.4768], ["Ga", 0.5, 0.5, 0.4768], ["Ga", 0.6667, 0.8333, 0.4768], ["Ga", 0.5, 0.0, 0.4768], ["Ga", 0.6667, 0.3333, 0.4768], ["Ga", 0.8333, 0.6667, 0.4768], ["Ga", 0.8333, 0.1667, 0.4768], ["N", 0.1667, 0.6667, 0.4635], ["N", 0.3333, 1.0, 0.4635], ["N", 0.1667, 0.1667, 0.4635], ["N", 0.3333, 0.5, 0.4635], ["N", 0.5, 0.8333, 0.4635], ["N", 0.5, 0.3333, 0.4635], ["N", 0.6667, 0.6667, 0.4635], ["N", 0.8333, 1.0, 0.4635], ["N", 0.6667, 0.1667, 0.4635], ["N", 0.8333, 0.5, 0.4635], ["N", 0.0, 0.8333, 0.4635], ["N", 1.0, 0.3333, 0.4635], ["Ga", 0.1667, 0.6667, 0.4227], ["Ga", 0.3333, 1.0, 0.4227], ["Ga", 0.1667, 0.1667, 0.4227], ["Ga", 0.3333, 0.5, 0.4227], ["Ga", 0.5, 0.8333, 0.4227], ["Ga", 0.5, 0.3333, 0.4227], ["Ga", 0.6667, 0.6667, 0.4227], ["Ga", 0.8333, 1.0, 0.4227], ["Ga", 0.6667, 0.1667, 0.4227], ["Ga", 0.8333, 0.5, 0.4227], ["Ga", 0.0, 0.8333, 0.4227], ["Ga", 1.0, 0.3333, 0.4227], ["N", 0.0, 0.5, 0.4093], ["N", 0.1667, 0.8333, 0.4093], ["N", 0.0, 0.0, 0.4093], ["N", 0.1667, 0.3333, 0.4093], ["N", 0.3333, 0.6667, 0.4093], ["N", 0.3333, 0.1667, 0.4093], ["N", 0.5, 0.5, 0.4093], ["N", 0.6667, 0.8333, 0.4093], ["N", 0.5, 0.0, 0.4093], ["N", 0.6667, 0.3333, 0.4093], ["N", 0.8333, 0.6667, 0.4093], ["N", 0.8333, 0.1667, 0.4093], ["Ga", 0.0, 0.5, 0.3685], ["Ga", 0.1667, 0.8333, 0.3685], ["Ga", 0.0, 0.0, 0.3685], ["Ga", 0.1667, 0.3333, 0.3685], ["Ga", 0.3333, 0.6667, 0.3685], ["Ga", 0.3333, 0.1667, 0.3685], ["Ga", 0.5, 0.5, 0.3685], ["Ga", 0.6667, 0.8333, 0.3685], ["Ga", 0.5, 0.0, 0.3685], ["Ga", 0.6667, 0.3333, 0.3685], ["Ga", 0.8333, 0.6667, 0.3685], ["Ga", 0.8333, 0.1667, 0.3685], ["N", 0.1667, 0.6667, 0.3552], ["N", 0.3333, 1.0, 0.3552], ["N", 0.1667, 0.1667, 0.3552], ["N", 0.3333, 0.5, 0.3552], ["N", 0.5, 0.8333, 0.3552], ["N", 0.5, 0.3333, 0.3552], ["N", 0.6667, 0.6667, 0.3552], ["N", 0.8333, 1.0, 0.3552], ["N", 0.6667, 0.1667, 0.3552], ["N", 0.8333, 0.5, 0.3552], ["N", 0.0, 0.8333, 0.3552], ["N", 1.0, 0.3333, 0.3552], ["H", 0.3333, 1.0, 0.3339], ["H", 0.1667, 0.1667, 0.3339], ["H", 0.3333, 0.5, 0.3339], ["H", 0.5, 0.8333, 0.3339], ["H", 0.6667, 0.6667, 0.3339], ["H", 0.6667, 0.1667, 0.3339], ["H", 0.8333, 0.5, 0.3339], ["H", 0.0, 0.8333, 0.3339], ["H", 1.0, 0.3333, 0.3339], ["Ga", 0.0126, 0.517, 0.999], ["Ga", 0.1789, 0.8489, 0.9985], ["Ga", 0.0073, 0.0079, 0.9999], ["Ga", 0.1744, 0.3441, 0.0013], ["Ga", 0.3387, 0.6735, 0.9983], ["Ga", 0.3386, 0.1715, 0.0073], ["Ga", 0.5029, 0.5056, 0.9999], ["Ga", 0.6719, 0.8394, 0.0021], ["Ga", 0.5127, 0.016, 0.998], ["Ga", 0.6808, 0.3404, 0.9996], ["Ga", 0.8372, 0.6739, 0.0017], ["Ga", 0.8412, 0.1779, 0.9989], ["N", 0.1775, 0.6802, 0.0127], ["N", 0.3459, 0.0095, 0.0146], ["N", 0.172, 0.1716, 0.0151], ["N", 0.3424, 0.5114, 0.0138], ["N", 0.5041, 0.8413, 0.0127], ["N", 0.5096, 0.3403, 0.0118], ["N", 0.6691, 0.6702, 0.0141], ["N", 0.8402, 0.0087, 0.0126], ["N", 0.6774, 0.1772, 0.014], ["N", 0.8411, 0.5089, 0.0134], ["N", 0.005, 0.8402, 0.0129], ["N", 0.0055, 0.3458, 0.0131], ["Ga", 0.1684, 0.6682, 0.0536], ["Ga", 0.3349, 0.9989, 0.055], ["Ga", 0.1657, 0.1669, 0.0554], ["Ga", 0.3346, 0.5023, 0.0542], ["Ga", 0.4994, 0.834, 0.0535], ["Ga", 0.5033, 0.3359, 0.0546], ["Ga", 0.6669, 0.6671, 0.0547], ["Ga", 0.8345, 0.0018, 0.0539], ["Ga", 0.6678, 0.1672, 0.0541], ["Ga", 0.835, 0.5008, 0.0541], ["Ga", 0.0012, 0.8345, 0.0539], ["Ga", 0.9999, 0.335, 0.0538], ["N", 0.0, 0.5, 0.0675], ["N", 0.1667, 0.8333, 0.0675], ["N", 0.0, 0.0, 0.0675], ["N", 0.1667, 0.3333, 0.0675], ["N", 0.3333, 0.6667, 0.0675], ["N", 0.3333, 0.1667, 0.0675], ["N", 0.5, 0.5, 0.0675], ["N", 0.6667, 0.8333, 0.0675], ["N", 0.5, 0.0, 0.0675], ["N", 0.6667, 0.3333, 0.0675], ["N", 0.8333, 0.6667, 0.0675], ["N", 0.8333, 0.1667, 0.0675], ["Ga", 0.0, 0.5, 0.1083], ["Ga", 0.1667, 0.8333, 0.1083], ["Ga", 0.0, 0.0, 0.1083], ["Ga", 0.1667, 0.3333, 0.1083], ["Ga", 0.3333, 0.6667, 0.1083], ["Ga", 0.3333, 0.1667, 0.1083], ["Ga", 0.5, 0.5, 0.1083], ["Ga", 0.6667, 0.8333, 0.1083], ["Ga", 0.5, 0.0, 0.1083], ["Ga", 0.6667, 0.3333, 0.1083], ["Ga", 0.8333, 0.6667, 0.1083], ["Ga", 0.8333, 0.1667, 0.1083], ["N", 0.1667, 0.6667, 0.1217], ["N", 0.3333, 1.0, 0.1217], ["N", 0.1667, 0.1667, 0.1217], ["N", 0.3333, 0.5, 0.1217], ["N", 0.5, 0.8333, 0.1217], ["N", 0.5, 0.3333, 0.1217], ["N", 0.6667, 0.6667, 0.1217], ["N", 0.8333, 1.0, 0.1217], ["N", 0.6667, 0.1667, 0.1217], ["N", 0.8333, 0.5, 0.1217], ["N", 0.0, 0.8333, 0.1217], ["N", 1.0, 0.3333, 0.1217], ["Ga", 0.1667, 0.6667, 0.1625], ["Ga", 0.3333, 1.0, 0.1625], ["Ga", 0.1667, 0.1667, 0.1625], ["Ga", 0.3333, 0.5, 0.1625], ["Ga", 0.5, 0.8333, 0.1625], ["Ga", 0.5, 0.3333, 0.1625], ["Ga", 0.6667, 0.6667, 0.1625], ["Ga", 0.8333, 1.0, 0.1625], ["Ga", 0.6667, 0.1667, 0.1625], ["Ga", 0.8333, 0.5, 0.1625], ["Ga", 0.0, 0.8333, 0.1625], ["Ga", 1.0, 0.3333, 0.1625], ["N", 0.0, 0.5, 0.1759], ["N", 0.1667, 0.8333, 0.1759], ["N", 0.0, 0.0, 0.1759], ["N", 0.1667, 0.3333, 0.1759], ["N", 0.3333, 0.6667, 0.1759], ["N", 0.3333, 0.1667, 0.1759], ["N", 0.5, 0.5, 0.1759], ["N", 0.6667, 0.8333, 0.1759], ["N", 0.5, 0.0, 0.1759], ["N", 0.6667, 0.3333, 0.1759], ["N", 0.8333, 0.6667, 0.1759], ["N", 0.8333, 0.1667, 0.1759], ["Ga", 0.0, 0.5, 0.2167], ["Ga", 0.1667, 0.8333, 0.2167], ["Ga", 0.0, 0.0, 0.2167], ["Ga", 0.1667, 0.3333, 0.2167], ["Ga", 0.3333, 0.6667, 0.2167], ["Ga", 0.3333, 0.1667, 0.2167], ["Ga", 0.5, 0.5, 0.2167], ["Ga", 0.6667, 0.8333, 0.2167], ["Ga", 0.5, 0.0, 0.2167], ["Ga", 0.6667, 0.3333, 0.2167], ["Ga", 0.8333, 0.6667, 0.2167], ["Ga", 0.8333, 0.1667, 0.2167], ["N", 0.1667, 0.6667, 0.23], ["N", 0.3333, 1.0, 0.23], ["N", 0.1667, 0.1667, 0.23], ["N", 0.3333, 0.5, 0.23], ["N", 0.5, 0.8333, 0.23], ["N", 0.5, 0.3333, 0.23], ["N", 0.6667, 0.6667, 0.23], ["N", 0.8333, 1.0, 0.23], ["N", 0.6667, 0.1667, 0.23], ["N", 0.8333, 0.5, 0.23], ["N", 0.0, 0.8333, 0.23], ["N", 1.0, 0.3333, 0.23], ["H", 0.3333, 1.0, 0.2513], ["H", 0.1667, 0.1667, 0.2513], ["H", 0.3333, 0.5, 0.2513], ["H", 0.5, 0.8333, 0.2513], ["H", 0.6667, 0.6667, 0.2513], ["H", 0.6667, 0.1667, 0.2513], ["H", 0.8333, 0.5, 0.2513], ["H", 0.0, 0.8333, 0.2513], ["H", 1.0, 0.3333, 0.2513], ["Al", 0.526, 0.8606, 0.9523], ["O", 0.6279, 0.1541, 0.7071], ["O", 0.1801, 0.6567, 0.6719], ["Ga", 0.9756, 0.3082, 0.7455], ["O", 0.0031, 0.98, 0.7315], ["N", 0.8806, 0.8219, 0.867], ["O", 0.7188, 0.7161, 0.913], ["Al", 0.3562, 0.7453, 0.7485], ["Al", 0.4894, 0.3465, 0.7823], ["Ga", 0.6882, 0.4412, 0.895], ["O", 0.6068, 0.2594, 0.9123], ["Al", 0.4681, 0.0795, 0.8544], ["O", 0.9215, 0.8261, 0.6839], ["Al", 0.5827, 0.9658, 0.8923], ["O", 0.2557, 0.3389, 0.867], ["N", 0.1849, 0.675, 0.9073], ["O", 0.6469, 0.804, 0.9633], ["Al", 0.8876, 0.6818, 0.8449], ["Al", 0.7737, 0.671, 0.783], ["Al", 0.1141, 0.283, 0.6876], ["Al", 0.1559, 0.0537, 0.6487], ["O", 0.9802, 0.3721, 0.8867], ["O", 0.6436, 0.8891, 0.8666], ["O", 0.4128, 0.3776, 0.7502], ["Al", 0.9596, 0.0067, 0.849], ["Al", 0.2927, 0.4462, 0.7443], ["N", 0.4481, 0.3496, 0.8194], ["O", 0.9372, 0.7036, 0.7649], ["O", 0.7439, 0.9488, 0.7083], ["O", 0.3574, 0.7031, 0.9586], ["N", 0.1305, 0.1259, 0.6796], ["Al", 0.0851, 0.9669, 0.6998], ["Al", 0.5869, 0.4991, 0.7352], ["Al", 0.9826, 0.8846, 0.7626], ["Al", 0.2969, 0.6063, 0.6915], ["Al", 0.6847, 0.3393, 0.6909], ["O", 0.0896, 0.349, 0.655], ["N", 0.3775, 0.0343, 0.8204], ["O", 0.4173, 0.9014, 0.6637], ["Al", 0.1904, 0.9664, 0.8149], ["O", 0.6167, 0.9845, 0.8029], ["O", 0.9917, 0.9515, 0.6275], ["N", 0.6632, 0.1332, 0.8569], ["Al", 0.1509, 0.0142, 0.9418], ["Al", 0.7456, 0.7948, 0.6978], ["N", 0.4187, 0.9365, 0.7585], ["Al", 0.0122, 0.5929, 0.7703], ["Al", 0.2333, 0.8889, 0.7523], ["Al", 0.6801, 0.1811, 0.6387], ["O", 0.4189, 0.9368, 0.8788], ["O", 0.9482, 0.1473, 0.8663], ["O", 0.6696, 0.3997, 0.7235], ["O", 0.9978, 0.6174, 0.8599], ["Al", 0.4942, 0.0417, 0.7927], ["Ga", 0.7727, 0.9752, 0.787], ["Al", 0.8479, 0.5253, 0.949], ["Al", 0.9463, 0.3579, 0.6451], ["O", 0.5153, 0.0582, 0.6201], ["Al", 0.4372, 0.2355, 0.906], ["N", 0.5725, 0.2166, 0.7716], ["N", 0.1807, 0.3391, 0.9639], ["O", 0.0593, 0.8795, 0.9168], ["O", 0.3313, 0.485, 0.9177], ["N", 0.6589, 0.498, 0.7709], ["O", 0.8635, 0.1935, 0.9595], ["Ga", 0.5413, 0.1013, 0.7401], ["Al", 0.3359, 0.6492, 0.9196], ["Al", 0.4028, 0.498, 0.8825], ["O", 0.3414, 0.7596, 0.7119], ["N", 0.812, 0.8461, 0.7736], ["O", 0.8361, 0.2283, 0.6187], ["O", 0.3975, 0.6212, 0.7552], ["N", 0.2058, 0.9054, 0.9615], ["Al", 0.6861, 0.0049, 0.8372], ["O", 0.1356, 0.3622, 0.7627], ["Al", 0.1782, 0.6466, 0.6359], ["O", 0.8993, 0.4266, 0.7534], ["N", 0.5592, 0.0322, 0.9604], ["Ga", 0.6863, 0.7536, 0.8743], ["Al", 0.0229, 0.1981, 0.9491], ["O", 0.6583, 0.3377, 0.6214], ["Al", 0.6018, 0.4995, 0.8355], ["O", 0.7934, 0.6421, 0.9627], ["O", 0.7343, 0.3511, 0.961], ["O", 0.1595, 0.9599, 0.7762], ["Al", 0.6553, 0.6624, 0.9479], ["Al", 0.8585, 0.8086, 0.6487], ["Al", 0.8877, 0.0504, 0.7299], ["O", 0.0175, 0.5829, 0.9615], ["O", 0.7262, 0.4947, 0.8586], ["O", 0.1974, 0.9058, 0.7165], ["O", 0.0707, 0.1964, 0.9152], ["O", 0.0132, 0.5153, 0.6232], ["O", 0.7546, 0.642, 0.8191], ["Al", 0.0918, 0.2843, 0.8851], ["Al", 0.7225, 0.3832, 0.7579], ["O", 0.3658, 0.6387, 0.881], ["Al", 0.3109, 0.2363, 0.8448], ["O", 0.2951, 0.5996, 0.6193], ["O", 0.2684, 0.7331, 0.8385], ["O", 0.3888, 0.1719, 0.871], ["O", 0.5654, 0.7909, 0.621], ["Al", 0.8984, 0.7598, 0.9037], ["N", 0.9446, 0.215, 0.7099], ["O", 0.6509, 0.6498, 0.7169], ["O", 0.7306, 0.1097, 0.91], ["O", 0.7057, 0.8005, 0.6618], ["O", 0.5045, 0.4178, 0.8994], ["O", 0.0259, 0.0402, 0.9613], ["O", 0.293, 0.0995, 0.6235], ["O", 0.5025, 0.5007, 0.9597], ["O", 0.5475, 0.5918, 0.8582], ["O", 0.6138, 0.4206, 0.6715], ["O", 0.835, 0.9994, 0.8244], ["Al", 0.4512, 0.6179, 0.6348], ["O", 0.6897, 0.0407, 0.6587], ["O", 0.4427, 0.6739, 0.6679], ["O", 0.2292, 0.811, 0.6188], ["Ga", 0.1496, 0.7575, 0.9382], ["O", 0.1403, 0.0805, 0.8348], ["O", 0.206, 0.9327, 0.6642], ["O", 0.5064, 0.8229, 0.9168], ["O", 0.0084, 0.5454, 0.8039], ["Al", 0.646, 0.4749, 0.6383], ["Al", 0.7712, 0.1368, 0.6904], ["Al", 0.2675, 0.8349, 0.6881], ["N", 0.2459, 0.4401, 0.7067], ["O", 0.7973, 0.6503, 0.627], ["Al", 0.0087, 0.5479, 0.8921], ["Al", 0.3465, 0.9697, 0.6385], ["Al", 0.8226, 0.203, 0.8789], ["Al", 0.6982, 0.1836, 0.9422], ["Al", 0.101, 0.6642, 0.8288], ["O", 0.1798, 0.7093, 0.7576], ["O", 0.3106, 0.1935, 0.9329], ["O", 0.0513, 0.799, 0.824], ["N", 0.867, 0.567, 0.9112], ["Al", 0.3058, 0.7535, 0.8731], ["N", 0.7947, 0.3006, 0.6684], ["Al", 0.5685, 0.8606, 0.6577], ["O", 0.8449, 0.1156, 0.7604], ["O", 0.505, 0.4999, 0.6229], ["Al", 0.3289, 0.372, 0.9437]]}, "structure_after_r2scan": {"lattice_angstrom": [[9.567, 5.524, 0.0], [-9.567, 5.524, 0.0], [0.0, 0.0, 47.948]], "sites_fractional": [["Ga", 0.9943, 0.495, 0.585], ["Ga", 0.1699, 0.8257, 0.5837], ["Ga", 0.9929, 0.987, 0.5892], ["Ga", 0.1663, 0.3325, 0.5805], ["Ga", 0.3279, 0.6616, 0.5831], ["Ga", 0.3282, 0.1556, 0.5871], ["Ga", 0.4994, 0.4928, 0.5837], ["Ga", 0.6494, 0.8254, 0.5868], ["Ga", 0.4992, 0.002, 0.5834], ["Ga", 0.6631, 0.3261, 0.5839], ["Ga", 0.828, 0.6605, 0.5877], ["Ga", 0.8322, 0.1662, 0.584], ["N", 0.1602, 0.6562, 0.57], ["N", 0.3297, 0.9963, 0.5705], ["N", 0.1592, 0.1589, 0.5744], ["N", 0.335, 0.4954, 0.5705], ["N", 0.4914, 0.8314, 0.5705], ["N", 0.4918, 0.3234, 0.5718], ["N", 0.6648, 0.6656, 0.5725], ["N", 0.8275, 0.9919, 0.5749], ["N", 0.6667, 0.1641, 0.5697], ["N", 0.8297, 0.4979, 0.572], ["N", 0.998, 0.8258, 0.5737], ["N", 0.0009, 0.3322, 0.571], ["Ga", 0.1658, 0.6655, 0.5302], ["Ga", 0.3333, 0.9998, 0.5306], ["Ga", 0.1658, 0.164, 0.5316], ["Ga", 0.3346, 0.5004, 0.5299], ["Ga", 0.4994, 0.8339, 0.5305], ["Ga", 0.4985, 0.3314, 0.5311], ["Ga", 0.6674, 0.6674, 0.5316], ["Ga", 0.8324, 0.9982, 0.5323], ["Ga", 0.6663, 0.1665, 0.5301], ["Ga", 0.8331, 0.5006, 0.5313], ["Ga", 0.9993, 0.8317, 0.5321], ["Ga", 0.9995, 0.334, 0.5302], ["N", 0.0, 0.5, 0.5177], ["N", 0.1667, 0.8333, 0.5177], ["N", 0.0, 0.0, 0.5177], ["N", 0.1667, 0.3333, 0.5177], ["N", 0.3333, 0.6667, 0.5177], ["N", 0.3333, 0.1667, 0.5177], ["N", 0.5, 0.5, 0.5177], ["N", 0.6667, 0.8333, 0.5177], ["N", 0.5, 0.0, 0.5177], ["N", 0.6667, 0.3333, 0.5177], ["N", 0.8333, 0.6667, 0.5177], ["N", 0.8333, 0.1667, 0.5177], ["Ga", 0.0, 0.5, 0.4768], ["Ga", 0.1667, 0.8333, 0.4768], ["Ga", 0.0, 0.0, 0.4768], ["Ga", 0.1667, 0.3333, 0.4768], ["Ga", 0.3333, 0.6667, 0.4768], ["Ga", 0.3333, 0.1667, 0.4768], ["Ga", 0.5, 0.5, 0.4768], ["Ga", 0.6667, 0.8333, 0.4768], ["Ga", 0.5, 0.0, 0.4768], ["Ga", 0.6667, 0.3333, 0.4768], ["Ga", 0.8333, 0.6667, 0.4768], ["Ga", 0.8333, 0.1667, 0.4768], ["N", 0.1667, 0.6667, 0.4635], ["N", 0.3333, 1.0, 0.4635], ["N", 0.1667, 0.1667, 0.4635], ["N", 0.3333, 0.5, 0.4635], ["N", 0.5, 0.8333, 0.4635], ["N", 0.5, 0.3333, 0.4635], ["N", 0.6667, 0.6667, 0.4635], ["N", 0.8333, 1.0, 0.4635], ["N", 0.6667, 0.1667, 0.4635], ["N", 0.8333, 0.5, 0.4635], ["N", 0.0, 0.8333, 0.4635], ["N", 1.0, 0.3333, 0.4635], ["Ga", 0.1667, 0.6667, 0.4227], ["Ga", 0.3333, 1.0, 0.4227], ["Ga", 0.1667, 0.1667, 0.4227], ["Ga", 0.3333, 0.5, 0.4227], ["Ga", 0.5, 0.8333, 0.4227], ["Ga", 0.5, 0.3333, 0.4227], ["Ga", 0.6667, 0.6667, 0.4227], ["Ga", 0.8333, 1.0, 0.4227], ["Ga", 0.6667, 0.1667, 0.4227], ["Ga", 0.8333, 0.5, 0.4227], ["Ga", 0.0, 0.8333, 0.4227], ["Ga", 1.0, 0.3333, 0.4227], ["N", 0.0, 0.5, 0.4093], ["N", 0.1667, 0.8333, 0.4093], ["N", 0.0, 0.0, 0.4093], ["N", 0.1667, 0.3333, 0.4093], ["N", 0.3333, 0.6667, 0.4093], ["N", 0.3333, 0.1667, 0.4093], ["N", 0.5, 0.5, 0.4093], ["N", 0.6667, 0.8333, 0.4093], ["N", 0.5, 0.0, 0.4093], ["N", 0.6667, 0.3333, 0.4093], ["N", 0.8333, 0.6667, 0.4093], ["N", 0.8333, 0.1667, 0.4093], ["Ga", 0.0, 0.5, 0.3685], ["Ga", 0.1667, 0.8333, 0.3685], ["Ga", 0.0, 0.0, 0.3685], ["Ga", 0.1667, 0.3333, 0.3685], ["Ga", 0.3333, 0.6667, 0.3685], ["Ga", 0.3333, 0.1667, 0.3685], ["Ga", 0.5, 0.5, 0.3685], ["Ga", 0.6667, 0.8333, 0.3685], ["Ga", 0.5, 0.0, 0.3685], ["Ga", 0.6667, 0.3333, 0.3685], ["Ga", 0.8333, 0.6667, 0.3685], ["Ga", 0.8333, 0.1667, 0.3685], ["N", 0.1667, 0.6667, 0.3552], ["N", 0.3333, 1.0, 0.3552], ["N", 0.1667, 0.1667, 0.3552], ["N", 0.3333, 0.5, 0.3552], ["N", 0.5, 0.8333, 0.3552], ["N", 0.5, 0.3333, 0.3552], ["N", 0.6667, 0.6667, 0.3552], ["N", 0.8333, 1.0, 0.3552], ["N", 0.6667, 0.1667, 0.3552], ["N", 0.8333, 0.5, 0.3552], ["N", 0.0, 0.8333, 0.3552], ["N", 1.0, 0.3333, 0.3552], ["H", 0.3333, 1.0, 0.3339], ["H", 0.1667, 0.1667, 0.3339], ["H", 0.3333, 0.5, 0.3339], ["H", 0.5, 0.8333, 0.3339], ["H", 0.6667, 0.6667, 0.3339], ["H", 0.6667, 0.1667, 0.3339], ["H", 0.8333, 0.5, 0.3339], ["H", 0.0, 0.8333, 0.3339], ["H", 1.0, 0.3333, 0.3339], ["Ga", 0.0085, 0.5142, 0.9989], ["Ga", 0.1755, 0.8451, 0.998], ["Ga", 0.004, 0.0046, 0.9999], ["Ga", 0.1708, 0.3411, 0.001], ["Ga", 0.3354, 0.6707, 0.9982], ["Ga", 0.3348, 0.1682, 0.0065], ["Ga", 0.4994, 0.5024, 0.9999], ["Ga", 0.6686, 0.8363, 0.0018], ["Ga", 0.5096, 0.0119, 0.9983], ["Ga", 0.6773, 0.3368, 0.9996], ["Ga", 0.8335, 0.6704, 0.0015], ["Ga", 0.8375, 0.1749, 0.9985], ["N", 0.1742, 0.677, 0.0127], ["N", 0.3426, 0.0066, 0.0145], ["N", 0.1688, 0.1684, 0.0152], ["N", 0.3392, 0.5085, 0.0138], ["N", 0.5013, 0.8378, 0.0131], ["N", 0.5064, 0.3372, 0.012], ["N", 0.6661, 0.6676, 0.0142], ["N", 0.8369, 0.0058, 0.0126], ["N", 0.6748, 0.1744, 0.0142], ["N", 0.8375, 0.5059, 0.0136], ["N", 0.0017, 0.8369, 0.0128], ["N", 0.0023, 0.3434, 0.0131], ["Ga", 0.168, 0.6679, 0.0533], ["Ga", 0.3347, 0.9989, 0.0547], ["Ga", 0.1655, 0.1666, 0.0552], ["Ga", 0.3341, 0.5021, 0.054], ["Ga", 0.4991, 0.8335, 0.0535], ["Ga", 0.5027, 0.3353, 0.0543], ["Ga", 0.6666, 0.6668, 0.0545], ["Ga", 0.8339, 0.0015, 0.0537], ["Ga", 0.6677, 0.1671, 0.054], ["Ga", 0.8345, 0.5005, 0.054], ["Ga", 0.0007, 0.834, 0.0536], ["Ga", 0.9994, 0.3348, 0.0535], ["N", 0.0, 0.5, 0.0675], ["N", 0.1667, 0.8333, 0.0675], ["N", 0.0, 0.0, 0.0675], ["N", 0.1667, 0.3333, 0.0675], ["N", 0.3333, 0.6667, 0.0675], ["N", 0.3333, 0.1667, 0.0675], ["N", 0.5, 0.5, 0.0675], ["N", 0.6667, 0.8333, 0.0675], ["N", 0.5, 0.0, 0.0675], ["N", 0.6667, 0.3333, 0.0675], ["N", 0.8333, 0.6667, 0.0675], ["N", 0.8333, 0.1667, 0.0675], ["Ga", 0.0, 0.5, 0.1083], ["Ga", 0.1667, 0.8333, 0.1083], ["Ga", 0.0, 0.0, 0.1083], ["Ga", 0.1667, 0.3333, 0.1083], ["Ga", 0.3333, 0.6667, 0.1083], ["Ga", 0.3333, 0.1667, 0.1083], ["Ga", 0.5, 0.5, 0.1083], ["Ga", 0.6667, 0.8333, 0.1083], ["Ga", 0.5, 0.0, 0.1083], ["Ga", 0.6667, 0.3333, 0.1083], ["Ga", 0.8333, 0.6667, 0.1083], ["Ga", 0.8333, 0.1667, 0.1083], ["N", 0.1667, 0.6667, 0.1217], ["N", 0.3333, 1.0, 0.1217], ["N", 0.1667, 0.1667, 0.1217], ["N", 0.3333, 0.5, 0.1217], ["N", 0.5, 0.8333, 0.1217], ["N", 0.5, 0.3333, 0.1217], ["N", 0.6667, 0.6667, 0.1217], ["N", 0.8333, 1.0, 0.1217], ["N", 0.6667, 0.1667, 0.1217], ["N", 0.8333, 0.5, 0.1217], ["N", 0.0, 0.8333, 0.1217], ["N", 1.0, 0.3333, 0.1217], ["Ga", 0.1667, 0.6667, 0.1625], ["Ga", 0.3333, 1.0, 0.1625], ["Ga", 0.1667, 0.1667, 0.1625], ["Ga", 0.3333, 0.5, 0.1625], ["Ga", 0.5, 0.8333, 0.1625], ["Ga", 0.5, 0.3333, 0.1625], ["Ga", 0.6667, 0.6667, 0.1625], ["Ga", 0.8333, 1.0, 0.1625], ["Ga", 0.6667, 0.1667, 0.1625], ["Ga", 0.8333, 0.5, 0.1625], ["Ga", 0.0, 0.8333, 0.1625], ["Ga", 1.0, 0.3333, 0.1625], ["N", 0.0, 0.5, 0.1759], ["N", 0.1667, 0.8333, 0.1759], ["N", 0.0, 0.0, 0.1759], ["N", 0.1667, 0.3333, 0.1759], ["N", 0.3333, 0.6667, 0.1759], ["N", 0.3333, 0.1667, 0.1759], ["N", 0.5, 0.5, 0.1759], ["N", 0.6667, 0.8333, 0.1759], ["N", 0.5, 0.0, 0.1759], ["N", 0.6667, 0.3333, 0.1759], ["N", 0.8333, 0.6667, 0.1759], ["N", 0.8333, 0.1667, 0.1759], ["Ga", 0.0, 0.5, 0.2167], ["Ga", 0.1667, 0.8333, 0.2167], ["Ga", 0.0, 0.0, 0.2167], ["Ga", 0.1667, 0.3333, 0.2167], ["Ga", 0.3333, 0.6667, 0.2167], ["Ga", 0.3333, 0.1667, 0.2167], ["Ga", 0.5, 0.5, 0.2167], ["Ga", 0.6667, 0.8333, 0.2167], ["Ga", 0.5, 0.0, 0.2167], ["Ga", 0.6667, 0.3333, 0.2167], ["Ga", 0.8333, 0.6667, 0.2167], ["Ga", 0.8333, 0.1667, 0.2167], ["N", 0.1667, 0.6667, 0.23], ["N", 0.3333, 1.0, 0.23], ["N", 0.1667, 0.1667, 0.23], ["N", 0.3333, 0.5, 0.23], ["N", 0.5, 0.8333, 0.23], ["N", 0.5, 0.3333, 0.23], ["N", 0.6667, 0.6667, 0.23], ["N", 0.8333, 1.0, 0.23], ["N", 0.6667, 0.1667, 0.23], ["N", 0.8333, 0.5, 0.23], ["N", 0.0, 0.8333, 0.23], ["N", 1.0, 0.3333, 0.23], ["H", 0.3333, 1.0, 0.2513], ["H", 0.1667, 0.1667, 0.2513], ["H", 0.3333, 0.5, 0.2513], ["H", 0.5, 0.8333, 0.2513], ["H", 0.6667, 0.6667, 0.2513], ["H", 0.6667, 0.1667, 0.2513], ["H", 0.8333, 0.5, 0.2513], ["H", 0.0, 0.8333, 0.2513], ["H", 1.0, 0.3333, 0.2513], ["Al", 0.5203, 0.8539, 0.9517], ["O", 0.6197, 0.1451, 0.7072], ["O", 0.1752, 0.6494, 0.6722], ["Ga", 0.9652, 0.2973, 0.7456], ["O", 0.9937, 0.9722, 0.7319], ["N", 0.8695, 0.8103, 0.8672], ["O", 0.7081, 0.7052, 0.913], ["Al", 0.3457, 0.7346, 0.7489], ["Al", 0.4779, 0.3346, 0.7825], ["Ga", 0.6768, 0.431, 0.895], ["O", 0.5978, 0.2497, 0.9131], ["Al", 0.4548, 0.0667, 0.8542], ["O", 0.915, 0.8175, 0.6844], ["Al", 0.5716, 0.9569, 0.8914], ["O", 0.2446, 0.3269, 0.8675], ["N", 0.1736, 0.665, 0.9074], ["O", 0.6398, 0.7959, 0.9634], ["Al", 0.8749, 0.6699, 0.8448], ["Al", 0.7628, 0.6599, 0.783], ["Al", 0.1072, 0.2735, 0.6879], ["Al", 0.1551, 0.0482, 0.6496], ["O", 0.968, 0.3595, 0.8871], ["O", 0.6307, 0.8762, 0.8662], ["O", 0.4013, 0.3661, 0.7503], ["Al", 0.9477, 0.9943, 0.8489], ["Al", 0.2831, 0.4359, 0.7445], ["N", 0.4364, 0.3391, 0.8195], ["O", 0.9261, 0.693, 0.7647], ["O", 0.7324, 0.9349, 0.7083], ["O", 0.3526, 0.6974, 0.959], ["N", 0.1288, 0.1191, 0.6805], ["Al", 0.0773, 0.9601, 0.7008], ["Al", 0.5755, 0.4872, 0.7355], ["Al", 0.9712, 0.8738, 0.7627], ["Al", 0.292, 0.5983, 0.6922], ["Al", 0.6738, 0.3289, 0.6913], ["O", 0.0818, 0.3378, 0.6549], ["N", 0.3646, 0.0205, 0.8204], ["O", 0.415, 0.8964, 0.6644], ["Al", 0.1786, 0.954, 0.815], ["O", 0.606, 0.9748, 0.8028], ["O", 0.9891, 0.9466, 0.628], ["N", 0.6489, 0.1179, 0.8577], ["Al", 0.1426, 0.0066, 0.9416], ["Al", 0.7366, 0.7826, 0.6981], ["N", 0.4087, 0.9259, 0.7586], ["Al", 0.0004, 0.5819, 0.7698], ["Al", 0.2233, 0.8786, 0.7524], ["Al", 0.6762, 0.1756, 0.6393], ["O", 0.4042, 0.9246, 0.879], ["O", 0.9343, 0.1327, 0.8668], ["O", 0.6577, 0.3878, 0.7237], ["O", 0.9835, 0.603, 0.8597], ["Al", 0.4826, 0.0315, 0.7929], ["Ga", 0.7617, 0.9646, 0.7869], ["Al", 0.8395, 0.5175, 0.9489], ["Al", 0.9414, 0.3528, 0.6457], ["O", 0.513, 0.0537, 0.6206], ["Al", 0.4276, 0.2243, 0.906], ["N", 0.5612, 0.2055, 0.7718], ["N", 0.1758, 0.3283, 0.964], ["O", 0.0467, 0.8647, 0.9178], ["O", 0.3255, 0.4801, 0.9184], ["N", 0.6479, 0.4866, 0.7712], ["O", 0.8593, 0.1891, 0.9595], ["Ga", 0.532, 0.0915, 0.7403], ["Al", 0.3271, 0.6424, 0.9193], ["Al", 0.3904, 0.4874, 0.8827], ["O", 0.3349, 0.7512, 0.7122], ["N", 0.8005, 0.8348, 0.7737], ["O", 0.8317, 0.2246, 0.619], ["O", 0.3861, 0.61, 0.7558], ["N", 0.2013, 0.9007, 0.9613], ["Al", 0.6747, 0.9933, 0.837], ["O", 0.1254, 0.3502, 0.7627], ["Al", 0.1769, 0.6409, 0.6364], ["O", 0.8882, 0.4154, 0.753], ["N", 0.5562, 0.0249, 0.9611], ["Ga", 0.6743, 0.7417, 0.8737], ["Al", 0.0164, 0.1898, 0.9487], ["O", 0.6558, 0.3347, 0.6214], ["Al", 0.5891, 0.4874, 0.8353], ["O", 0.7838, 0.633, 0.9631], ["O", 0.7277, 0.3436, 0.9613], ["O", 0.148, 0.9477, 0.7763], ["Al", 0.6467, 0.6538, 0.9476], ["Al", 0.8556, 0.8041, 0.6493], ["Al", 0.8751, 0.0388, 0.7299], ["O", 0.0086, 0.5778, 0.962], ["O", 0.7129, 0.4822, 0.8587], ["O", 0.1885, 0.8959, 0.7163], ["O", 0.0632, 0.1863, 0.915], ["O", 0.0109, 0.5116, 0.6236], ["O", 0.7421, 0.6316, 0.8193], ["Al", 0.079, 0.2707, 0.8846], ["Al", 0.7112, 0.3717, 0.7581], ["O", 0.3547, 0.6289, 0.8811], ["Al", 0.2997, 0.2253, 0.8446], ["O", 0.2915, 0.5911, 0.6196], ["O", 0.253, 0.7161, 0.8384], ["O", 0.3784, 0.1615, 0.8712], ["O", 0.56, 0.7863, 0.6212], ["Al", 0.8866, 0.7484, 0.9033], ["N", 0.9358, 0.2045, 0.7099], ["O", 0.6389, 0.6355, 0.7163], ["O", 0.72, 0.0982, 0.9102], ["O", 0.7002, 0.7918, 0.6617], ["O", 0.493, 0.4067, 0.9006], ["O", 0.0182, 0.032, 0.9615], ["O", 0.2907, 0.0945, 0.6238], ["O", 0.4959, 0.4936, 0.9602], ["O", 0.5351, 0.5777, 0.8588], ["O", 0.6032, 0.4096, 0.6715], ["O", 0.8239, 0.9879, 0.8243], ["Al", 0.4494, 0.6136, 0.6355], ["O", 0.6868, 0.0355, 0.6588], ["O", 0.4379, 0.669, 0.6683], ["O", 0.2317, 0.8054, 0.6186], ["Ga", 0.1383, 0.7528, 0.9372], ["O", 0.1291, 0.0667, 0.8356], ["O", 0.2035, 0.9248, 0.6638], ["O", 0.4973, 0.8154, 0.9166], ["O", 0.9943, 0.5323, 0.8034], ["Al", 0.643, 0.4701, 0.6388], ["Al", 0.7655, 0.1326, 0.6905], ["Al", 0.2621, 0.8277, 0.6885], ["N", 0.2386, 0.4313, 0.7068], ["O", 0.7952, 0.6458, 0.6273], ["Al", 0.9977, 0.5364, 0.8919], ["Al", 0.3446, 0.9634, 0.639], ["Al", 0.8107, 0.1909, 0.8789], ["Al", 0.6883, 0.1753, 0.9416], ["Al", 0.0867, 0.65, 0.8284], ["O", 0.1693, 0.6985, 0.7575], ["O", 0.3026, 0.1839, 0.9333], ["O", 0.0392, 0.7862, 0.824], ["N", 0.8565, 0.5565, 0.9112], ["Al", 0.2931, 0.7416, 0.8726], ["N", 0.7891, 0.2965, 0.6687], ["Al", 0.5654, 0.8559, 0.6587], ["O", 0.8337, 0.1053, 0.7602], ["O", 0.5037, 0.4969, 0.6231], ["Al", 0.3243, 0.3647, 0.9434]]}, "definitions": "The barrier for holes is the channel's valence edge less the insulator's, and that for electrons is the insulator's conduction edge less the channel's. By our own rule, the glass's valence edge passes over one filled level for every 20 anions, which in oxides usually puts it 0.2 to 0.7 eV under the highest, and with nitrogen can put it further. Its conduction edge passes over up to as many empty levels that are spread over fewer than ten atoms.", "run_times": ["r²SCAN and HSE06 on the channel's crystal (4 atoms): 11 s on 16 vCPUs (Intel Xeon).", "melt, quench and vibrations of the glass with PET-MAD, 6 runs (123 atoms): 2,858 to 3,251 s each on 4 vCPUs (AMD EPYC).", "r²SCAN relaxation of the glass in the DFT code, 6 runs (123 atoms): 129 to 983 s each on 16 vCPUs (Intel Xeon).", "levels of the glass in the DFT code, once with HSE06 and twice with dielectric-dependent PBE0, 6 runs (123 atoms): 217 to 362 s each on 16 vCPUs (Intel Xeon).", "melt and quench of the insulator on the channel with PET-MAD, 10 runs (311 atoms): 717 to 1,972 s each on 16 vCPUs (AMD EPYC, Intel Xeon).", "r²SCAN relaxation of the stack in the DFT code, 10 runs (401 atoms): 360 to 924 s each on 16 vCPUs (Intel Xeon)."]}